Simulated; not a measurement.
{"formula": "MgRhCu2", "space_group": "I-4m2", "property": "plasma frequency and Fermi velocity", "method": {"name": "r²SCAN", "program": "The DFT code and BoltzTraP2 26.3.1", "known_error": "In our tests on 28 metals, its plasma frequencies missed the measured ones by 13% in the median and were mostly too high, most of all in the magnets Fe and FeSn, at 1.7 and 2.6 times the measured."}, "notes": ["BoltzTraP2 interpolated the bands from 330 irreducible k-points. The sums over the Fermi surface are at 300 K, without spin–orbit coupling. The plasma frequency is Drude's, unscreened. All electrons are taken to have one mean free path λ, which isn't calculated. Correlations that make electrons heavier are left out."], "structure": {"cell": {"a": 3.843, "c": 7.198}, "sites": [["Mg", "2a", 0, 0, 0], ["Rh", "2c", 0, 0.5, 0.25], ["Cu", "2b", 0, 0, 0.5], ["Cu", "2d", 0, 0.5, 0.75]], "relaxed_in": "r²SCAN", "starting_structure": "a calculated one from the Alexandria database"}, "values": {"plasma_frequency_eV": 5.35, "rms_fermi_velocity_1e5_m_per_s": 5.97, "resistivity_times_mean_free_path_1e-16_ohm_m2": 10.6, "lowest_plasma_frequency_eV": 5.14, "highest_plasma_frequency_eV": 5.75, "resistivity_times_mean_free_path_along_best_axis_1e-16_ohm_m2": 9.33, "resistivity_times_mean_free_path_along_worst_axis_1e-16_ohm_m2": 11.5}, "ground_state": {"method": "r²SCAN", "program": "dft", "energy_above_hull_meV_per_atom": 84, "magnetic_order": "none"}, "notes_on_the_results": {"notes": ["The plasma frequency is 5.14 eV in the ab plane and 5.75 along c, with a root mean square of 5.35. On their own k-mesh, these sums have 0.41 states per eV and atom at the Fermi level.", "The resistivity times λ is 11.5 × 10⁻¹⁶ Ω m² in the ab plane and 9.33 along c, with a harmonic mean of 10.6."]}, "run_times": {"this_property": ["r²SCAN single point with band energies, 3 runs (4 atoms, 800 k-points): from 13 s (bands at 330 k-points) to 24 s (bands at 320 k-points) on 4 vCPUs (Intel Xeon), summing to 61 s.", "BoltzTraP2, band interpolation and Boltzmann transport, 2 runs (4 atoms, 3 bands): 5 s (163 irreducible k-points) and 7 s (330 irreducible k-points) on 4 vCPUs (AMD EPYC).", "Together these used 4.9 vCPU-minutes."]}}